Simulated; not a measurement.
{"formula": "Cs2SrInSb2", "space_group": "Ibam", "property": "optical response and colour of a metal", "method": {"name": "r²SCAN+rVV10", "program": "dft", "known_error": "In our tests on 21 metals, its reflectance near 633 nm missed the measured one by 4 percentage points in the median, but by 19 to 28 in copper, TiN and AuAl₂, and in an earlier test by 38 in VN."}, "notes": ["The spectrum is that of independent particles, without local fields or spin–orbit coupling. The free electrons' damping isn't calculated, but taken as 0.1 eV. The transitions between bands are smeared by 0.1 eV, and their lifetimes, which would smooth peaks and dips, are left out.", "A reflectance is a flat surface's at normal incidence, and the colour is that of its mirror reflection in daylight. They and ε are means over polarisations. The film is free-standing and has that mean ε, and the sunlight is AM1.5G. The sphere is far smaller than the wavelength, and a value for a range is a mean over photon energy. The dip is the lowest clear local minimum from 390 to 750 nm, and its place is only rough.", "The lowest plasmon is taken as the first energy at which ε₁ rises through zero with an ε₂ under 2, or under 5 if that zero is sharp. The strongest peak of energy loss can lie far higher."], "values": {"unscreened_plasma_energy_of_free_electrons_eV": 1.79, "least_unscreened_plasma_energy_over_polarisations_eV": 0.6, "polarisation_of_plasmon_and_onset": "along c", "lowest_plasmon_eV": 0.75, "interband_onset_eV": 0.87, "width_of_clear_window_above_plasmon_eV": 0.12, "reflectance_percent": {"450 nm": 31, "550 nm": 31, "633 nm": 33, "650 nm": 33}, "permittivity_at_633_nm": {"ε1": 8.4, "ε2": 8.0}, "dip_in_reflectance": {"wavelength_nm": 440, "reflectance_percent": 30}, "interband_ε2": {"0.5 eV": 0.24, "0.75 eV": 0.44, "1 eV": 4.1, "1.25 eV": 7.1, "1.5 eV": 4.5, "2 eV": 8.1, "3 eV": 9.4, "5 eV": 3.5}, "colour_CIELAB": {"L*": 63, "a*": -1, "b*": 0, "C*": 1}, "sunlight_absorbed_by_an_opaque_piece_percent": 68, "daylight_through_a_10_nm_film_percent": 48, "width_of_hyperbolic_range_eV": 0.4, "absorption_of_a_small_sphere_in_water_um2_per_um3": {"400 to 700 nm": 11, "700 to 1350 nm": 4.6}, "mean_interband_ε2_from_800_to_2500_nm": 3.6}, "structure": {"cell": {"a": 7.484, "b": 17.494, "c": 7.761}, "sites": [["Cs", "8j", 0.2399, 0.3212, 0], ["Sr", "4a", 0, 0, 0.25], ["In", "4b", 0.5, 0, 0.25], ["Sb", "8j", 0.2323, 0.5981, 0]], "relaxed_in": "r²SCAN+rVV10", "starting_structure": "a calculated one from the Alexandria database"}, "ground_state": {"method": "r²SCAN+rVV10", "program": "dft", "energy_above_hull_meV_per_atom": 87, "magnetic_order": "none"}, "notes_on_the_results": {"notes": ["The free electrons' plasma energy is 1.79 eV (1.5 along a, 0.6 along b and 2.7 along c). The plasmon is given for light polarised along c, where the crystal conducts best. With the transitions between bands, the lowest plasmon lies at 0.75 eV, where that polarisation's ε₁ rises through zero and ε₂, with the free electrons' part, is 1.8. By axis, the lowest plasmons are: none under 8 eV (a zero at 0.43 eV is too damped) along a, none under 8 eV (a zero at 0.16 eV is too damped) along b and 0.75 eV along c.", "Up to 8 eV, the mean ε₂ of the transitions between bands has local peaks of 7.7 at 1.2 eV and 13 at 3.2 eV. For light polarised along c, the ε₂ of the transitions between bands first reaches 1 at 0.87 eV. It stays under 1 from the plasmon up to 0.87 eV, which is a clear window of 0.12 eV.", "At 633 nm, by axis, ε is 9.0 + 4.1i along a, 5.7 + 7.8i along b and 11 + 12i along c. Depending on the polarisation, it reflects 28% along a, 32% along b and 40% along c, a contrast of 12 points.", "Between 0.5 and 5 eV, a small sphere of it in water absorbs with its most prominent peak at 4.96 eV, where its cross-section for each volume is 126 μm² per μm³ and ε is −2.3 + 2.6i for the polarisation that absorbs most. The sphere's plasmon needs ε₁ near −3.5 and a small ε₂.", "From 0.3 eV, the lowest energy that is looked at, to 0.70 eV the crystal is hyperbolic: ε₁ is negative for one polarisation and positive for another, and in both larger in size than ε₂. The loss matters least at 0.45 eV, where ε is 1.3 + 2.4i along a, 8.6 + 0.97i along b and −22 + 7.4i along c. Its upper end is set by the negative ε₁, and just beyond it ε is −1.8 + 2.1i along c."]}, "run_times": {"this_property": ["r²SCAN+rVV10 single point with independent-particle optics (12 atoms, 120 k-points, 60-point k-mesh for the optics, 214 bands, k·p interpolation between the k-points): 34 s on 16 vCPUs (AMD EPYC)."]}}